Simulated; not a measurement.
{"step": "Ni(PF3)4* → Ni(PF3)3* + PF3*", "covered_by": "CH3*, 12 in the cell, or 7.3 a nm²", "face": "NiAl(110)", "about": "Part of a network of reactions for the thermal atomic layer deposition of NiAl on itself. The slab was cut from the crystal at rev-vdW-DF2's lattice (a = 2.881 Å), and is 6.2 Å thick, with its lowest 50% of atoms held and Al and Ni outermost. In rev-vdW-DF2 it had the lowest surface energy of 8 endings of 5 low-index faces that aren't polar, each in its smallest cell, at chemical potentials midway between those of the film's equilibria with its two neighbouring solids. In rev-vdW-DF2's tests of this slab with Cl, CO and an adatom, a finer k-mesh than the energies' moved an energy of adsorption by up to 0.02 eV (1.2%), a wider cell (where the site was the same) by 0.01 eV (1.1%), and more held layers by 0.04 eV (2.9%), where the percentages are of those energies' mean size.", "method": "Plane-wave PAW DFT in our DFT code. rev-vdW-DF2 made the structures and vibrations, from starts that learned potentials proposed, and r²SCAN+rVV10, optB88-vdW and RPBE are single points on those structures. optB88-vdW is close kin to rev-vdW-DF2, so their agreement shows little. RPBE has no dispersion, so it binds large fragments too weakly, to the slab and to each other. A star marks what is adsorbed. Energies are electronic, with no zero-point energy unless they say so. PET-MAD ran with D3 dispersion. The slab is Al56Ni56, with its lowest 56 atoms held, in a cell of 1.64 nm² by 27.5 Å, with a dipole correction. Its k-mesh is 2×2 shifted for structures and 3×3 for energies, which are extrapolated from a Gaussian smearing of 0.2 eV. Each energy had a search for lower electronic states. rev-vdW-DF2's also tested for a magnet, and the other methods have spin only where it found one. In a bond or a structure the slab's atoms are marked (s) and the layer's (l), and z is from the slab's highest atom under the layer alone. Atoms count as bonded within 1.22 times the sum of their covalent radii plus 0.1 Å, and hollows of different stacking aren't told apart. Wavenumbers are with the slab held still, so by the reduced mass the stretch of a bond to one of its atoms is too low, by up to about half where that atom is much the lighter. The layer is held still too, so the stretch of a heavy atom's bond to one of its light atoms can be several times too low. The layer's copies are spectators, and whatever the equation names is added to them. Every structure has that same count, which stay whole on the slab but are arranged anew, and its energy is taken against the layer alone, as its own search arranged it, which needn't be the lowest way. What is added can squeeze the spectators into the rest of a small cell, which can cost more than on a wide face at this coverage. Only a metal atom that is added, bare or in a complex, may bond to spectators, and not if one of its ligands is their like. Any other bond to one counts as another species, and so as another step. Whether such a layer would form, or last at a process's temperature, isn't tested here. Each reactant and product is at its lowest found, in a cell of its own with the whole layer. But Ni(PF3)4* was sought by landing the free molecule, so a lower form may lie behind a barrier. A path may pass through such a form, and the values still count from the given one.", "the_layer_alone_in_rev-vdW-DF2": {"copies_by_their_bonds": {"C to 1 Al": 7, "C to 1 Al and 2 Ni": 5}}, "search": "The learned potential PET-MAD began 18 scans and 40 guesses with the bonds half made, tried tops in 64 further arrangements of the spectators, and refined the lowest. DFT tried 2 of its lowest paths, and a lower one may exist. Moves between sites, of the spectators too, are taken to be faster than the step.", "known_errors": ["Against 15 barriers of small molecules on Ru, Rh, Ir and NiAl, derived from measurements (three are those of functionals that match molecular beams, one of them RPBE), the mean absolute error was 0.41 eV (46% of the mean size) in rev-vdW-DF2, 0.50 (55%) in r²SCAN+rVV10, 0.35 (39%) in optB88-vdW and 0.16 (18%) in RPBE. On average rev-vdW-DF2 put the 7 from the gas 0.56 eV (77%) too low, the 5 splittings on the surface 0.29 eV (31%) too low and the 3 recombinations 0.28 eV (22%) too high. In rev-vdW-DF2, 29 differences between them of over 0.2 eV (0.87 on average) were 58% off, and 86% had the right sign. So rev-vdW-DF2 missed our pass mark (0.2 eV and 25%, with differences under 50% off and 85% right in sign). RPBE met it. Trends between faces are barely tested. No measured case had a halogen, a precursor or a large ligand, or was on Mo or a silicide.", "In all 26 whole reactions that were checked against tabulated enthalpies (of metal halides, carbonyls and RuO₄), all four methods put the way from the gaseous precursor to the film too far uphill, by a mean 1.6 to 1.9 eV a molecule (47% to 57% of the mean size). Their spread doesn't show this error, and how it's shared among the steps is unknown.", "That check is of clean faces. Among spectators only two values were checked, water's binding among O on Ru and CO's barrier to burning among O on Rh (with 0.44 of a layer, against the measured 0.5), and the mean absolute error was 0.18 eV (20% of the mean size) in rev-vdW-DF2, 0.33 (37%) in r²SCAN+rVV10, 0.18 (21%) in optB88-vdW and 0.27 (30%) in RPBE. These are too few for a pass.", "A lower arrangement may exist. A fragment that is no step's reactant has seldom had such a start.", "Of 161 random states and tops on covered faces, a search twice as long from another seed found one lower by over 0.1 eV for 29 (18%), by 1.12 eV at most, and only a higher one for 25. It found one for 1 of the 2 that had none.", "In 14 random cases with no spin in the narrower cells, VASP's r²SCAN+rVV10 gave the saddles' heights over their two ends within 0.008 eV of this program's on average (1.0% of their mean size), and 0.04 eV at worst."], "outcome": "The top is a saddle that was converged on DFT's forces, with a negative curvature along its mode. DFT relaxations from its two sides gave the structures before and after it. Those could stop at 0.05 eV/Å, so either may be a shelf and no true minimum.", "top_above_the_reactants_eV": {"covered": {"rev-vdW-DF2": 1.3, "r²SCAN+rVV10": 1.52, "optB88-vdW": 1.26, "RPBE": 1.37, "range": "0.26 eV, 19% of their mean size (0.26 eV without RPBE)"}, "clean": {"rev-vdW-DF2": 1.29, "r²SCAN+rVV10": 1.52, "optB88-vdW": 1.2, "RPBE": 1.47}}, "top_above_the_free_molecule_eV": {"covered": {"rev-vdW-DF2": 0.8, "r²SCAN+rVV10": 0.84, "optB88-vdW": 0.56, "RPBE": 1.72, "range": "1.16 eV, 118% of their mean size (0.28 eV without RPBE)", "signs": "agree"}, "clean": {"rev-vdW-DF2": 0.84, "r²SCAN+rVV10": 1.01, "optB88-vdW": 0.57, "RPBE": 1.66}}, "rise_of_the_top_from_the_clean_face_eV": {"rev-vdW-DF2": -0.05, "r²SCAN+rVV10": -0.16, "optB88-vdW": -0.01, "RPBE": 0.06, "range": "0.22 eV, of values near zero (0.15 eV without RPBE)", "signs": "differ, but only by RPBE's"}, "rates": {"about": "By transition-state theory, at kT/h over the highest in free energy of the top and the two sides, with no tunnelling, diffusion or count of equivalent paths. Where two fragments meet, a constant is per site, and is to be multiplied by both coverages. The adsorbate's atoms vibrate harmonically on a rigid slab, with imaginary modes and those under 50 cm⁻¹ raised to that, which understates the entropy of what is loosely bound. They leave out the layer's own vibrations and the entropy of its arrangements. The products apart have no energy here, so no rise to them is counted.", "°C": [200, 300, 400], "forward": {"rev-vdW-DF2_zero_point_change_to_the_top_eV": -0.06, "rev-vdW-DF2_prefactor_over_the_top_at_300_°C_per_s": "6.9e+13", "log10_rate_constant_per_s": {"rev-vdW-DF2": [0.5, 2.9, 4.6], "r²SCAN+rVV10": [-1.8, 1.0, 2.9], "optB88-vdW": [1.0, 3.3, 4.9], "RPBE": [-0.2, 2.3, 4.1], "range": [2.8, 2.3, 2.0], "range_without_RPBE": [2.8, 2.3, 2.0]}}, "from_the_gas": {"about": "Of an ideal gas that is trapped at every collision, and then either leaves or takes this step, on 15 sites a nm². It assumes a free way to where the path begins, which may be a ready hole in the layer, so the real chance may be orders of magnitude lower.", "collisions_per_site_and_s_at_10_Pa": [4000.0, 3600.0, 3300.0], "log10_chance_per_collision_if_the_way_in_is_free": {"rev-vdW-DF2": [-11.9, -10.2, -9.0], "r²SCAN+rVV10": [-12.3, -10.6, -9.3], "optB88-vdW": [-9.3, -8.1, -7.2], "RPBE": [-21.7, -18.3, -15.9], "range": [12.4, 10.2, 8.7], "range_without_RPBE": [3.0, 2.5, 2.1]}}}, "in_rev-vdW-DF2": {"apart": {"Ni(PF3)4*": "it lies clear of the slab"}, "along_the_path": {"before": {"eV_against_the_top_on_the_structures_mesh": -1.29, "parting_Ni1–P7_Å": 2.09, "bonded": "it lies clear of the slab"}, "top": {"eV_against_the_top_on_the_structures_mesh": 0.0, "parting_Ni1–P7_Å": 3.34, "bonded": "it lies clear of the slab"}, "after": {"eV_against_the_top_on_the_structures_mesh": -0.5, "parting_Ni1–P7_Å": 5.0, "bonded": "it lies clear of the slab"}}, "at_the_top": {"bonds_to_the_slab_Å": "none, and the nearest contact is 3.82 Å", "own_bonds_Å": {"Ni1–P3": 2.08, "F2–P3": 1.59, "P3–F4": 1.58, "P3–F5": 1.59, "F6–P7": 1.6, "P7–F8": 1.59, "P7–F9": 1.59, "Ni1–P11": 2.08, "F10–P11": 1.58, "P11–F12": 1.58, "P11–F13": 1.59, "Ni1–P15": 2.08, "F14–P15": 1.58, "P15–F16": 1.59, "P15–F17": 1.58}, "bader_charge_e": -0.12, "bader_charges_e": {"Ni1": 0.09, "F2": -0.8, "P3": 2.32, "F4": -0.79, "F5": -0.81, "F6": -0.81, "P7": 2.36, "F8": -0.79, "F9": -0.79, "F10": -0.79, "P11": 2.33, "F12": -0.79, "F13": -0.79, "F14": -0.8, "P15": 2.33, "F16": -0.8, "F17": -0.79}, "work_function_eV": {"the_layer_alone": 4.2, "with_it": 4.42}, "wavenumbers_cm-1": "39i 12 13 16 18 24 25 30 34 35 42 43 46 53 56 58 63 83 148 151 159 195 202 203 242 306 313 319 326 333 336 341 351 353 357 446 478 480 494 769 773 790 795 797 802 809 813 819 827 831 870", "to_the_nearest_spectators_Å": ["F6–H(l) 2.46", "F5–H(l) 2.60", "F16–H(l) 2.62"], "structure_Å": "Ni1 0.00 0.00 5.30; F2 2.28 2.16 4.60; P3 1.92 0.63 4.81; F4 3.00 0.30 5.91; F5 2.73 0.08 3.55; F6 -3.87 -0.18 3.18; P7 -3.23 0.36 4.54; F8 -3.70 -0.83 5.47; F9 -4.39 1.40 4.91; F10 -0.86 2.68 6.83; P11 -0.73 1.11 6.91; F12 0.16 1.03 8.21; F13 -2.13 0.83 7.59; F14 0.87 -3.02 4.84; P15 -0.32 -2.05 5.25; F16 -1.43 -2.69 4.31; F17 -0.72 -2.79 6.59; H(l) -5.44 -1.32 1.66; H(l) 1.75 -1.39 1.65; H(l) -0.87 -4.39 2.40"}}, "notes": ["In RPBE the reactant lies above the free molecule at this structure, so barriers and rates from that state mean little there."], "run_times": ["a search for a fragment's layers with the learned potential PET-MAD (208 atoms): 7,229 s on 16 vCPUs (AMD EPYC).", "anneals by molecular dynamics, and relaxations with a learned potential, and not DFT (160 atoms): 161 s on one shared H100.", "relaxations with a learned potential, and not DFT (160 atoms): 2 s on one shared H100.", "rev-vdW-DF2 relaxation of a slab in our DFT code, 4 runs (160 atoms): 158 to 343 s each on 16 vCPUs (AMD EPYC, Intel Xeon).", "rev-vdW-DF2 single point on a slab in our DFT code, with a search for lower electronic states, 4 runs (160 to 177 atoms): 44 to 2,045 s each on 16 vCPUs (AMD EPYC, Intel Xeon).", "a search for a fragment's poses with the learned potential PET-MAD (129 atoms): 762 s on 16 vCPUs (AMD EPYC).", "a search for a step's saddles with the learned potential PET-MAD, 2 runs (129 to 177 atoms): 5,175 to 6,511 s each on 16 vCPUs (AMD EPYC).", "a search for a fragment's poses among spectators with the learned potential PET-MAD (177 atoms): 1,257 s on 16 vCPUs (Intel Xeon).", "rev-vdW-DF2 search for a saddle and its ends in our DFT code, with the learned potential PET-MAD choosing the steps (177 atoms): 5,053 s on 16 vCPUs (Intel Xeon).", "r²SCAN+rVV10 single point on a slab in our DFT code, with a search for lower electronic states, 2 runs (160 to 177 atoms): 248 to 934 s each on 16 vCPUs (AMD EPYC, Intel Xeon).", "optB88-vdW single point on a slab in our DFT code, with a search for lower electronic states, 2 runs (160 to 177 atoms): 136 to 165 s each on 16 vCPUs (AMD EPYC).", "RPBE single point on a slab in our DFT code, with a search for lower electronic states, 2 runs (160 to 177 atoms): 80 to 100 s each on 16 vCPUs (AMD EPYC).", "rev-vdW-DF2 force constants of an adsorbate by finite differences in our DFT code, 3 runs (177 atoms): 823 to 1,281 s each on 16 vCPUs (AMD EPYC)."]}